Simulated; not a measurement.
{"film": "amorphous In–Ga oxide (In:Ga = 3:1)", "defect": "two H in an oxygen vacancy", "method": "Plane-wave PAW DFT in VASP 6.6.1, with the potentials In_d, Ga_d_GW, Zn, O and H, at 450 eV, in a periodic amorphous cell of about 72 metal atoms, made self-consistent at the one k-point (¼, ¼, ¼). Each run begins with a rough one in PBEsol, which in a charged cell gives a BRMIX warning, as it starts from neutral atoms. Every run is a single point at a structure that r²SCAN relaxed in our DFT code, in a cell that a learned potential had quenched. A defect's structure is a minimum from a search about one site. It needn't be the lowest there, nor its charge the stable one. The cell has one defect for about 100 O, and a uniform background cancels any charge. Its O are matched to the perfect film's by the least movement, which also names any vacant site, and a distance from the defect is from the nearest of that site and its H. r²SCAN and LAK are meta-GGAs, and HSE06 is a screened hybrid. A shift is a core electron's binding energy, as XPS sees it, less its element's mean in the perfect cell. An initial-state shift has no hole, and is that of the depth of r²SCAN's 1s level, for the metals too. A shift with the hole comes from the cost in total energy of taking an electron from one atom's O 1s, In 3d, Ga 2p or Zn 2p shell and out of the cell, while the valence electrons relax, without spin, and the atoms and the other core electrons are held. That cost less the 1s level's depth is set against its mean over eight O, or two atoms of that metal, drawn at random from the perfect cell, and the difference is added to the initial-state shift. A defect's cell is aligned with the perfect one on the levels of the half of the atoms that lie furthest from the defect. The atoms described are any hydroxyl's O, the nearest metal to any H on metal and, where electrons are trapped, the nearby metal or pair of metals whose spheres gain most s electrons in r²SCAN. Beside an H, those must also match the metals that hold the electrons in our DFT code. If that leaves no O or no metal, the most changed one is added, which is that within 4 Å whose 1s level the defect moves most, up or down. In, Ga and Zn count as bonded to O within 2.65, 2.35 and 2.5 Å, and to H within 2.45, 2.2 and 2.25, and H to O within 1.3.", "film's_making": "The film is modelled by 8 cubic, periodic and stoichiometric cells of 180 atoms, with no surface and no hydrogen of their own. A learned potential cooled each from a melt, at 10 K/ps from 1,900 to 700 K, at no pressure. r²SCAN relaxed the cells to zero pressure, though a cube keeps a shear stress of about 1 GPa, and aged them: it put a vacancy (neutral, and +2) or a proton at each O, or a hydride beside each metal atom, relaxed, undid that and relaxed again, and kept any form that was over 0.04 eV lower with no O–O or metal–metal bond. A wider search can still find lower ones. A sputtered or ALD film isn't made so, and its structure may differ.", "known_errors": "An initial-state shift can have the wrong sign beside a defect: in our first 450 or so defects, r²SCAN's hole added 0.4 to 1.0 eV at a hydroxyl, and took 0.3 to 1.0 eV from a metal with trapped electrons, 0.2 ± 0.1 from a hydride's metal and 0.1 ± 0.2 from an O beside a vacancy. Beside a charged defect that was alone, with no free carriers, the shifts would be roughly 0.2 eV higher for each positive charge and lower for each negative one, which can be 100% of them, and that isn't added. The few drawn atoms leave the zero of the shifts with a hole unsure by about 0.04 eV, or 8% of a shift of 0.5 eV. In five defects' cells, a cutoff of 600 eV or four k-points moved r²SCAN's shifts by at most 0.01 eV, or 2% of their mean size. Between gases, such shifts were within about 5% of those of PySCF with all electrons, though each metal had only two or three gases. No larger cell was tried, and no second code has repeated a film.", "lab_check": "Against hydroxyls' measured O 1s shifts in eight crystalline hydroxides and oxyhydroxides, r²SCAN's were 14% (0.16 eV) off on average, mostly too small, which passes our bar of 25%. LAK's and HSE06's were 12% off. In amorphous InGaZnO₄, ZnGa₂O₄ and ZnAl₂O₄, seven separations of O 1s from a metal's line, less the same in that metal's own oxide, were 92% (0.23 eV) off in r²SCAN, which misses that bar, though the sources themselves scatter by 0.1 to 0.3 eV. The shifts of metal–metal bonds in GaSe and InSe had the right sign and were 33% too small, but are too few for a test. No shift at a vacancy or a hydride was checked.", "series": "XPS shifts: pairs of H in oxygen vacancies in amorphous In–Ga oxide (In:Ga = 3:1)", "cell": {"name": "cell 5, site 89", "atoms_with_no_defect": "In54 Ga18 O108", "side_Å": 13.21, "film's_density_g/cm³": 6.51}, "charge": "+2", "hydrogen_is": "one H on metal and a hydroxyl", "metals_about_the_vacant_site_in_the_perfect_film": "In4", "atoms_within_4_Å_of_the_defect_or_described_below,_by_their_numbers_in_this_cell,_xyz_in_Å": "the vacant site: -0.09 -0.06 0.18; H 179: 0.00 0.00 0.00; H 180: -1.25 -2.56 0.47; O 153: -2.15 -2.26 0.83; O 85: 0.08 -2.94 -0.10; In 10: 0.90 -1.44 -1.23; In 35: -1.76 1.07 -0.66; In 6: 0.95 1.34 1.55; In 42: -1.14 -4.59 -0.93; In 2: -1.34 -0.98 2.42; O 135: -0.82 2.49 0.73; O 137: -1.64 -4.65 2.22; O 138: -2.51 -3.14 -1.96; O 148: 0.39 -2.10 2.72; In 47: -3.75 -1.96 -0.71; O 96: -2.67 0.41 1.41; O 79: 2.75 -0.86 -0.41; In 7: -3.42 -3.57 2.18; O 111: 2.11 2.25 0.08; In 34: 1.58 -3.57 1.33; O 168: -0.53 0.85 3.14; O 99: -2.66 -0.45 -1.73; O 143: -0.85 1.83 -2.49; O 139: 0.06 -1.06 -3.08; O 136: 2.58 0.21 2.38; O 161: 0.59 -5.53 -0.19; O 149: -3.14 -1.67 3.38; O 130: -4.82 -2.13 1.12; In 23: 3.28 1.12 -1.23; O 122: 1.84 1.73 -2.70; In 38: -0.33 -3.92 3.85; O 125: -2.95 -5.62 -0.93; In 18: -2.09 2.20 2.47; In 29: 0.63 3.37 -1.90", "atoms": [{"line": "O 1s of atom 153", "is": "a hydroxyl's O", "neighbours_(and_how_many_O_each_metal_has)": "In at 2.20 Å (5 O), In at 2.24 Å (6 O), In at 2.27 Å (6 O); H at 1.017 Å", "from_the_defect_Å": 1.02, "in_the_perfect_film": "In at 2.13 Å (6 O), In at 2.14 Å (6 O), In at 2.14 Å (6 O), In at 2.30 Å (6 O)", "moved_from_there_Å": 0.45, "initial-state_shift_in_r²SCAN_eV": 0.7, "of_which_the_change_from_the_perfect_film_eV": 0.8, "shift_with_the_hole_eV": {"r²SCAN": 1.14, "LAK": 1.26, "HSE06": 1.14}}, {"line": "In 3d of atom 10", "is": "the nearest metal to an H on metal", "neighbours": "O at 2.05, 2.06, 2.11 and 2.23 Å; H at 2.10 Å; nearest metal In at 3.30 Å", "from_the_defect_Å": 2.1, "in_the_perfect_film": "O at 2.02, 2.08, 2.12, 2.15 and 2.27 Å; nearest metal In at 3.29 Å", "moved_from_there_Å": 0.1, "initial-state_shift_in_r²SCAN_eV": 0.75, "of_which_the_change_from_the_perfect_film_eV": 0.63, "shift_with_the_hole_eV": {"r²SCAN": 0.58, "LAK": 0.58, "HSE06": 0.62}}], "other_atoms_within_4_Å": {"columns": "the atom (and its neighbours), its distance from the defect in Å, its initial-state shift in r²SCAN, and the change in that from the perfect film, in eV", "rows": ["O 85 (In3) 1.50 0.35 0.76", "In 35 (5 O and 1 H, was 6 O) 2.16 0.50 0.56", "In 6 (5 O and 1 H, was 6 O) 2.22 0.54 0.45", "In 42 (5 O, was 6 O) 2.47 0.30 0.37", "In 2 (5 O, was 6 O) 2.51 0.70 0.31", "O 135 (In3Ga) 2.71 0.64 0.31", "O 137 (In3) 2.75 -0.37 0.17", "O 138 (In4) 2.80 0.44 0.53", "O 148 (In4) 2.82 0.46 0.33", "In 47 (6 O) 2.83 0.33 0.40", "O 96 (In4) 2.90 0.43 0.14", "O 79 (In3Ga) 2.91 0.58 0.14", "In 7 (6 O) 2.94 0.10 0.31", "O 111 (In3) 3.09 -0.08 0.02", "In 34 (5 O, was 6 O) 3.13 0.43 0.34", "O 168 (In4) 3.14 0.70 0.26", "O 99 (In4) 3.20 0.04 0.30", "O 143 (In4) 3.21 0.04 0.12", "O 139 (In4) 3.26 0.69 0.23", "O 136 (In3Ga) 3.47 0.33 0.10", "O 161 (In2Ga, was In3Ga) 3.56 0.03 0.27", "O 149 (In4) 3.58 0.90 0.40", "O 130 (In4) 3.66 0.55 0.41", "In 23 (5 O) 3.67 0.24 -0.02", "O 122 (In4) 3.70 0.07 0.05", "In 38 (6 O) 3.76 -0.01 0.21", "O 125 (In2Ga) 3.78 0.24 0.24", "In 18 (6 O, was 5 O) 3.79 0.36 -0.03", "In 29 (6 O, was 5 O) 3.92 0.26 0.03"]}, "initial-state_shifts_in_r²SCAN_of_the_cell's_106_O_other_than_a_hydroxyl's": {"mean_change_from_the_perfect_film_of_the_18_within_4_Å_eV": 0.27, "greatest_eV": {"here": 0.94, "at_the_same_sites_in_the_perfect_film": 0.95}, "number_over_+0.8_eV": {"here": 2, "at_the_same_sites_in_the_perfect_film": 1}}, "rough_addition_to_the_shifts_beside_the_defect_if_it_were_alone,_with_no_background_or_free_carriers,_as_a_point_charge_in_the_film's_calculated_static_permittivity_eV": 0.34, "mean_seconds_for_one_hole_on_16_vCPUs,_with_the_last_two_starting_from_r²SCAN's_orbitals": {"the start in PBEsol": 260, "r²SCAN": 386, "LAK": 556, "HSE06": 2486}, "run_times": ["r²SCAN ground state, with core levels and field gradients, in VASP, 2 runs (180 to 181 atoms): 562 to 856 s each on 16 vCPUs (AMD EPYC).", "single points with a core hole in r²SCAN, then LAK, then HSE06, in VASP, 2 runs (181 atoms): 3,565 to 3,811 s each on 16 vCPUs (AMD EPYC).", "LAK ground state, with core levels and field gradients, in VASP (181 atoms): 1,004 s on 16 vCPUs (AMD EPYC).", "HSE06 ground state, with core levels and field gradients, in VASP (181 atoms): 3,058 s on 16 vCPUs (Intel Xeon)."]}